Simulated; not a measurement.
{"formula": "Hf4GeSb7", "space_group": "Pm", "property": "electric field gradients and quadrupole couplings", "method": {"name": "r²SCAN", "program": "dft", "known_error": "In our tests on 74 crystals, 83 quadrupole couplings of various elements lay typically 10% from the measured ones, and within 25% four times in five, though small ones can be far off."}, "notes": ["The gradients are for atoms at rest. Vzz is the tensor's principal value of largest size. A coupling is the size of eQVzz/h, for the isotope's tabulated quadrupole moment Q (Stone, IAEA, INDC(NDS)-0833, 2021). A site's number counts its element's sites in the structure's order.", "Spin–orbit coupling is left out, which can move the gradients at and beside Hf and Sb. In our tests it moved some heavy elements' by next to nothing, and Bi's in Bi₂Se₃ by over half."], "caution": "Some of these results are doubtful; see the notes after them.", "structure": {"cell": {"a": 7.325, "b": 3.961, "c": 9.549, "beta": 90.43}, "sites": [["Hf", "1a", 0, 0, 0], ["Hf", "1a", 0.4926, 0, 0.172], ["Hf", "1b", 0.0173, 0.5, 0.5059], ["Hf", "1b", 0.5182, 0.5, 0.684], ["Ge", "1a", 0.3903, 0, 0.8864], ["Sb", "1a", 0.3247, 0, 0.4922], ["Sb", "1a", 0.8296, 0, 0.6967], ["Sb", "1a", 0.8869, 0, 0.2941], ["Sb", "1b", 0.1467, 0.5, 0.8016], ["Sb", "1b", 0.1879, 0.5, 0.19], ["Sb", "1b", 0.6228, 0.5, 0.3864], ["Sb", "1b", 0.6788, 0.5, 0.9825]], "relaxed_in": "r²SCAN", "starting_structure": "a calculated one from the Materials Project"}, "values": {"sites": {"Hf1": {"Vzz_1e21_V_per_m2": -10.8, "asymmetry": 0.14, "isotope": "177Hf", "quadrupole_coupling_size_MHz": 881, "highest_NQR_line_MHz": 188}, "Hf2": {"Vzz_1e21_V_per_m2": -10.8, "asymmetry": 0.16, "isotope": "177Hf", "quadrupole_coupling_size_MHz": 882, "highest_NQR_line_MHz": 189}, "Hf3": {"Vzz_1e21_V_per_m2": -8.45, "asymmetry": 0.3, "isotope": "177Hf", "quadrupole_coupling_size_MHz": 688, "highest_NQR_line_MHz": 146}, "Hf4": {"Vzz_1e21_V_per_m2": -8.88, "asymmetry": 0.03, "isotope": "177Hf", "quadrupole_coupling_size_MHz": 724, "highest_NQR_line_MHz": 155}, "Ge": {"Vzz_1e21_V_per_m2": -17.4, "asymmetry": 0.06, "isotope": "73Ge", "quadrupole_coupling_size_MHz": 82.4, "highest_NQR_line_MHz": 13.7}, "Sb1": {"Vzz_1e21_V_per_m2": 13.4, "asymmetry": 0.3, "Vzz_axis": "at 57° to its shortest bond (to Hf)", "isotope": "121Sb", "quadrupole_coupling_size_MHz": 176, "highest_NQR_line_MHz": 51.8}, "Sb2": {"Vzz_1e21_V_per_m2": 7.22, "asymmetry": 0.41, "Vzz_axis": "at 49° to its shortest bond (to Hf)", "isotope": "121Sb", "quadrupole_coupling_size_MHz": 94.8, "highest_NQR_line_MHz": 27.6}, "Sb3": {"Vzz_1e21_V_per_m2": -30.1, "asymmetry": 0.2, "Vzz_axis": "at 86° to its shortest bond (to Sb)", "isotope": "121Sb", "quadrupole_coupling_size_MHz": 395, "highest_NQR_line_MHz": 118}, "Sb4": {"Vzz_1e21_V_per_m2": -23.6, "asymmetry": 0.16, "Vzz_axis": "at 89° to its shortest bond (to Ge)", "isotope": "121Sb", "quadrupole_coupling_size_MHz": 310, "highest_NQR_line_MHz": 92.6}, "Sb5": {"Vzz_1e21_V_per_m2": 13.5, "asymmetry": 0.2, "Vzz_axis": "at 56° to its shortest bond (to Hf)", "isotope": "121Sb", "quadrupole_coupling_size_MHz": 177, "highest_NQR_line_MHz": 52.6}, "Sb6": {"Vzz_1e21_V_per_m2": -30.6, "asymmetry": 0.21, "Vzz_axis": "at 87° to its shortest bond (to Sb)", "isotope": "121Sb", "quadrupole_coupling_size_MHz": 401, "highest_NQR_line_MHz": 119}, "Sb7": {"Vzz_1e21_V_per_m2": -7.09, "asymmetry": 0.59, "Vzz_axis": "at 43° to its shortest bond (to Hf)", "isotope": "121Sb", "quadrupole_coupling_size_MHz": 93.1, "highest_NQR_line_MHz": 26.4}}}, "ground_state": {"method": "r²SCAN", "program": "dft", "energy_above_hull_meV_per_atom": 6, "magnetic_order": "none"}, "notes_on_the_results": {"notes": ["By Löwdin's projections, Sb3's p orbital along the axis of Vzz holds 1.31 electrons, and the two across it 1.01 each on average; Sb4's p orbital along the axis of Vzz holds 1.28 electrons, and the two across it 1.03 each on average; Sb6's p orbital along the axis of Vzz holds 1.31 electrons, and the two across it 1.01 each on average. These counts move charge from anions to cations, so they compare only between sites with like neighbours, and to about 0.03 electron. In our tests such counts followed large changes of a gradient, but not always those of about 10%.", "At Hf1, Hf2, Hf3, Hf4 and Ge, a coarser mesh of k-points may change the gradient by up to a quarter, or by 0.04 × 10²¹ V/m² where it is small."]}, "run_times": {"this_property": ["r²SCAN single point with electric field gradients, 2 runs (12 atoms): 33 s (320 k-points) and 67 s (700 k-points) on 16 vCPUs (AMD EPYC).", "r²SCAN single point (12 atoms, 320 k-points): 50 s on 16 vCPUs (AMD EPYC).", "Together these used 40 vCPU-minutes."]}}